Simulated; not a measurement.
{"material": "amorphous Pr₀.₆Ti₀.₄O₁.₀₃N₀.₄₄ on GaN", "family": "amorphous insulators on GaN and silicon carbide", "design": {"channel": "GaN", "host": "Pr", "guest": "Ti", "share": 0.4, "nitrogen": 0.3}, "what": "one periodic stack of amorphous Pr₀.₆Ti₀.₄O₁.₀₃N₀.₄₄ and GaN(0001), with two interfaces", "formula": "Ga120Pr25Ti17H18N141O49", "method": "Quenched from the melt with the learned potential PET-MAD, and partly relaxed in r²SCAN (our DFT code) with the channel's inner planes held. The barriers use this stack's line-up, HSE06 edges for the channel, and dielectric-dependent PBE0 edges for the vibrating glass. The channel is two mirrored halves, whose backs are capped with hydrogen and face each other across a gap.", "check_against_measurements": {"summary": "Barriers for holes were compared with 18 photoemission values from three groups, mostly of simple oxides on GaN. A change of insulator within one group's values was 0.63 eV off, against 1.03 eV for predicting no change, but among the metal oxides alone it was hardly better than predicting no change. Barriers for electrons failed the same check (1.6 eV off, no better than no change), and oxynitrides, the interface's own dipole and the other properties are unchecked.", "properties": {"barrier for holes": {"bar": "missed, with an error in a change of 0.63 eV, where 0.5 was allowed and predicting no change gives 1.03", "least_change_taken_as_resolved": "0.65 eV"}}, "failed": {"barrier for electrons": "an error in a change of 1.63 eV, against a bar of 0.50 and 1.60 for predicting no change"}}, "known_limit": "Against 12 measured cases on GaN and SiC, ten of this method's conduction edges were within about 0.8 eV, as often high as low. MgO's was about 3 eV too low, and that of an oxide of Al and Ti 1.5 eV too high. So a change in the barrier for electrons between insulators was no better than predicting none. Where our DFT code holds a lanthanide's 4f shell in the core, it uses pslibrary's PAW files with an added f projector. That projector was set by agreement with VASP, so a repeat in VASP isn't wholly independent.", "caveats": ["The learned potential treated Pr as La. DFT has Pr with its 4f shell in the core, so the edges leave out any 4f levels.", "By our own rule, a cell is partly crystallised if its cations' strongest Bragg peak is over half a perfect crystal's. Glassy ones have 0.15 to 0.4 of it, and some lie between.", "The hybrid's gaps of these glasses can miss those of real films by about 2 eV either way. Silica's is 9.9 eV against a measured 8.9 (Afanas'ev and Stesmans, 2000), and MgO's barriers on GaN are 2.3 eV for holes and 0.1 for electrons, against a measured 1.2 and 2.8 (Supardan and colleagues, 2019)."], "quench_ps": 13.8, "partly_crystallised": false, "strongest_bragg_peak_of_the_cations": 0.197, "barriers_ev": {"electrons": 1.799, "holes": -1.068}, "r2scan_gap_at_one_k_point_ev": 0.814, "largest_force_left_ev_angstrom": 0.083, "structure_from_learned_potential": {"lattice_angstrom": [[9.567, 5.524, 0.0], [-9.567, 5.524, 0.0], [0.0, 0.0, 47.119]], "sites_fractional": [["Ga", 0.9981, 0.502, 0.5922], ["Ga", 0.1602, 0.8303, 0.5973], ["Ga", 0.0005, 0.0031, 0.5883], ["Ga", 0.1644, 0.3364, 0.6], ["Ga", 0.3304, 0.6714, 0.5944], ["Ga", 0.3351, 0.1648, 0.6011], ["Ga", 0.4934, 0.5004, 0.5935], ["Ga", 0.6623, 0.8372, 0.5935], ["Ga", 0.4952, 0.9964, 0.5954], ["Ga", 0.6625, 0.3327, 0.5878], ["Ga", 0.8293, 0.6682, 0.5945], ["Ga", 0.8287, 0.1654, 0.5976], ["N", 0.1616, 0.6689, 0.5807], ["N", 0.3285, 0.9973, 0.5832], ["N", 0.1699, 0.1712, 0.5842], ["N", 0.3262, 0.4989, 0.5822], ["N", 0.4993, 0.8361, 0.5801], ["N", 0.4952, 0.3333, 0.5818], ["N", 0.6632, 0.6688, 0.5815], ["N", 0.8322, 0.0032, 0.5817], ["N", 0.6638, 0.1654, 0.582], ["N", 0.8287, 0.5023, 0.5808], ["N", 0.9957, 0.8329, 0.5815], ["N", 0.9955, 0.3301, 0.5825], ["Ga", 0.1669, 0.668, 0.5398], ["Ga", 0.3324, 0.9997, 0.5414], ["Ga", 0.1702, 0.1703, 0.5409], ["Ga", 0.3312, 0.4997, 0.5406], ["Ga", 0.4993, 0.8335, 0.5395], ["Ga", 0.4971, 0.3327, 0.5397], ["Ga", 0.6662, 0.6669, 0.5399], ["Ga", 0.832, 0.0006, 0.5394], ["Ga", 0.6664, 0.1644, 0.5396], ["Ga", 0.8341, 0.5014, 0.5388], ["Ga", 0.0005, 0.8321, 0.5395], ["Ga", 0.0002, 0.3321, 0.5409], ["N", 0.0, 0.5, 0.5268], ["N", 0.1667, 0.8333, 0.5268], ["N", 0.0, 0.0, 0.5268], ["N", 0.1667, 0.3333, 0.5268], ["N", 0.3333, 0.6667, 0.5268], ["N", 0.3333, 0.1667, 0.5268], ["N", 0.5, 0.5, 0.5268], ["N", 0.6667, 0.8333, 0.5268], ["N", 0.5, 0.0, 0.5268], ["N", 0.6667, 0.3333, 0.5268], ["N", 0.8333, 0.6667, 0.5268], ["N", 0.8333, 0.1667, 0.5268], ["Ga", 0.0, 0.5, 0.4852], ["Ga", 0.1667, 0.8333, 0.4852], ["Ga", 0.0, 0.0, 0.4852], ["Ga", 0.1667, 0.3333, 0.4852], ["Ga", 0.3333, 0.6667, 0.4852], ["Ga", 0.3333, 0.1667, 0.4852], ["Ga", 0.5, 0.5, 0.4852], ["Ga", 0.6667, 0.8333, 0.4852], ["Ga", 0.5, 0.0, 0.4852], ["Ga", 0.6667, 0.3333, 0.4852], ["Ga", 0.8333, 0.6667, 0.4852], ["Ga", 0.8333, 0.1667, 0.4852], ["N", 0.1667, 0.6667, 0.4716], ["N", 0.3333, 1.0, 0.4716], ["N", 0.1667, 0.1667, 0.4716], ["N", 0.3333, 0.5, 0.4716], ["N", 0.5, 0.8333, 0.4716], ["N", 0.5, 0.3333, 0.4716], ["N", 0.6667, 0.6667, 0.4716], ["N", 0.8333, 1.0, 0.4716], ["N", 0.6667, 0.1667, 0.4716], ["N", 0.8333, 0.5, 0.4716], ["N", 0.0, 0.8333, 0.4716], ["N", 1.0, 0.3333, 0.4716], ["Ga", 0.1667, 0.6667, 0.4301], ["Ga", 0.3333, 1.0, 0.4301], ["Ga", 0.1667, 0.1667, 0.4301], ["Ga", 0.3333, 0.5, 0.4301], ["Ga", 0.5, 0.8333, 0.4301], ["Ga", 0.5, 0.3333, 0.4301], ["Ga", 0.6667, 0.6667, 0.4301], ["Ga", 0.8333, 1.0, 0.4301], ["Ga", 0.6667, 0.1667, 0.4301], ["Ga", 0.8333, 0.5, 0.4301], ["Ga", 0.0, 0.8333, 0.4301], ["Ga", 1.0, 0.3333, 0.4301], ["N", 0.0, 0.5, 0.4165], ["N", 0.1667, 0.8333, 0.4165], ["N", 0.0, 0.0, 0.4165], ["N", 0.1667, 0.3333, 0.4165], ["N", 0.3333, 0.6667, 0.4165], ["N", 0.3333, 0.1667, 0.4165], ["N", 0.5, 0.5, 0.4165], ["N", 0.6667, 0.8333, 0.4165], ["N", 0.5, 0.0, 0.4165], ["N", 0.6667, 0.3333, 0.4165], ["N", 0.8333, 0.6667, 0.4165], ["N", 0.8333, 0.1667, 0.4165], ["Ga", 0.0, 0.5, 0.375], ["Ga", 0.1667, 0.8333, 0.375], ["Ga", 0.0, 0.0, 0.375], ["Ga", 0.1667, 0.3333, 0.375], ["Ga", 0.3333, 0.6667, 0.375], ["Ga", 0.3333, 0.1667, 0.375], ["Ga", 0.5, 0.5, 0.375], ["Ga", 0.6667, 0.8333, 0.375], ["Ga", 0.5, 0.0, 0.375], ["Ga", 0.6667, 0.3333, 0.375], ["Ga", 0.8333, 0.6667, 0.375], ["Ga", 0.8333, 0.1667, 0.375], ["N", 0.1667, 0.6667, 0.3614], ["N", 0.3333, 1.0, 0.3614], ["N", 0.1667, 0.1667, 0.3614], ["N", 0.3333, 0.5, 0.3614], ["N", 0.5, 0.8333, 0.3614], ["N", 0.5, 0.3333, 0.3614], ["N", 0.6667, 0.6667, 0.3614], ["N", 0.8333, 1.0, 0.3614], ["N", 0.6667, 0.1667, 0.3614], ["N", 0.8333, 0.5, 0.3614], ["N", 0.0, 0.8333, 0.3614], ["N", 1.0, 0.3333, 0.3614], ["H", 0.3333, 1.0, 0.3397], ["H", 0.1667, 0.1667, 0.3397], ["H", 0.3333, 0.5, 0.3397], ["H", 0.5, 0.8333, 0.3397], ["H", 0.6667, 0.6667, 0.3397], ["H", 0.6667, 0.1667, 0.3397], ["H", 0.8333, 0.5, 0.3397], ["H", 0.0, 0.8333, 0.3397], ["H", 1.0, 0.3333, 0.3397], ["Ga", 0.999, 0.4972, 0.9963], ["Ga", 0.1705, 0.8354, 0.0078], ["Ga", 0.0015, 0.0085, 0.998], ["Ga", 0.1749, 0.3302, 0.9996], ["Ga", 0.3378, 0.6679, 0.9968], ["Ga", 0.3376, 0.1626, 0.9975], ["Ga", 0.5034, 0.5004, 0.0073], ["Ga", 0.6663, 0.8302, 0.9998], ["Ga", 0.5113, 0.9973, 0.9988], ["Ga", 0.6711, 0.3363, 0.9994], ["Ga", 0.8429, 0.6715, 0.0011], ["Ga", 0.8322, 0.1631, 0.0085], ["N", 0.1677, 0.6638, 0.0116], ["N", 0.3429, 0.9996, 0.0132], ["N", 0.1731, 0.165, 0.0132], ["N", 0.3354, 0.502, 0.0132], ["N", 0.499, 0.8275, 0.0137], ["N", 0.5002, 0.3305, 0.0133], ["N", 0.6722, 0.6645, 0.015], ["N", 0.832, 0.9965, 0.0153], ["N", 0.6681, 0.1699, 0.0147], ["N", 0.8389, 0.5018, 0.0132], ["N", 0.0058, 0.842, 0.0143], ["N", 0.0049, 0.3321, 0.0121], ["Ga", 0.1669, 0.6642, 0.0551], ["Ga", 0.3366, 0.0022, 0.0556], ["Ga", 0.1675, 0.1658, 0.0546], ["Ga", 0.3324, 0.5008, 0.0557], ["Ga", 0.4996, 0.8324, 0.0548], ["Ga", 0.4997, 0.3312, 0.0556], ["Ga", 0.6686, 0.6679, 0.0564], ["Ga", 0.8333, 0.9976, 0.0564], ["Ga", 0.6649, 0.1669, 0.0563], ["Ga", 0.8342, 0.5001, 0.0547], ["Ga", 0.9993, 0.8349, 0.0561], ["Ga", 0.0024, 0.3353, 0.0554], ["N", 0.0, 0.5, 0.0687], ["N", 0.1667, 0.8333, 0.0687], ["N", 0.0, 0.0, 0.0687], ["N", 0.1667, 0.3333, 0.0687], ["N", 0.3333, 0.6667, 0.0687], ["N", 0.3333, 0.1667, 0.0687], ["N", 0.5, 0.5, 0.0687], ["N", 0.6667, 0.8333, 0.0687], ["N", 0.5, 0.0, 0.0687], ["N", 0.6667, 0.3333, 0.0687], ["N", 0.8333, 0.6667, 0.0687], ["N", 0.8333, 0.1667, 0.0687], ["Ga", 0.0, 0.5, 0.1102], ["Ga", 0.1667, 0.8333, 0.1102], ["Ga", 0.0, 0.0, 0.1102], ["Ga", 0.1667, 0.3333, 0.1102], ["Ga", 0.3333, 0.6667, 0.1102], ["Ga", 0.3333, 0.1667, 0.1102], ["Ga", 0.5, 0.5, 0.1102], ["Ga", 0.6667, 0.8333, 0.1102], ["Ga", 0.5, 0.0, 0.1102], ["Ga", 0.6667, 0.3333, 0.1102], ["Ga", 0.8333, 0.6667, 0.1102], ["Ga", 0.8333, 0.1667, 0.1102], ["N", 0.1667, 0.6667, 0.1238], ["N", 0.3333, 1.0, 0.1238], ["N", 0.1667, 0.1667, 0.1238], ["N", 0.3333, 0.5, 0.1238], ["N", 0.5, 0.8333, 0.1238], ["N", 0.5, 0.3333, 0.1238], ["N", 0.6667, 0.6667, 0.1238], ["N", 0.8333, 1.0, 0.1238], ["N", 0.6667, 0.1667, 0.1238], ["N", 0.8333, 0.5, 0.1238], ["N", 0.0, 0.8333, 0.1238], ["N", 1.0, 0.3333, 0.1238], ["Ga", 0.1667, 0.6667, 0.1654], ["Ga", 0.3333, 1.0, 0.1654], ["Ga", 0.1667, 0.1667, 0.1654], ["Ga", 0.3333, 0.5, 0.1654], ["Ga", 0.5, 0.8333, 0.1654], ["Ga", 0.5, 0.3333, 0.1654], ["Ga", 0.6667, 0.6667, 0.1654], ["Ga", 0.8333, 1.0, 0.1654], ["Ga", 0.6667, 0.1667, 0.1654], ["Ga", 0.8333, 0.5, 0.1654], ["Ga", 0.0, 0.8333, 0.1654], ["Ga", 1.0, 0.3333, 0.1654], ["N", 0.0, 0.5, 0.1789], ["N", 0.1667, 0.8333, 0.1789], ["N", 0.0, 0.0, 0.1789], ["N", 0.1667, 0.3333, 0.1789], ["N", 0.3333, 0.6667, 0.1789], ["N", 0.3333, 0.1667, 0.1789], ["N", 0.5, 0.5, 0.1789], ["N", 0.6667, 0.8333, 0.1789], ["N", 0.5, 0.0, 0.1789], ["N", 0.6667, 0.3333, 0.1789], ["N", 0.8333, 0.6667, 0.1789], ["N", 0.8333, 0.1667, 0.1789], ["Ga", 0.0, 0.5, 0.2205], ["Ga", 0.1667, 0.8333, 0.2205], ["Ga", 0.0, 0.0, 0.2205], ["Ga", 0.1667, 0.3333, 0.2205], ["Ga", 0.3333, 0.6667, 0.2205], ["Ga", 0.3333, 0.1667, 0.2205], ["Ga", 0.5, 0.5, 0.2205], ["Ga", 0.6667, 0.8333, 0.2205], ["Ga", 0.5, 0.0, 0.2205], ["Ga", 0.6667, 0.3333, 0.2205], ["Ga", 0.8333, 0.6667, 0.2205], ["Ga", 0.8333, 0.1667, 0.2205], ["N", 0.1667, 0.6667, 0.2341], ["N", 0.3333, 1.0, 0.2341], ["N", 0.1667, 0.1667, 0.2341], ["N", 0.3333, 0.5, 0.2341], ["N", 0.5, 0.8333, 0.2341], ["N", 0.5, 0.3333, 0.2341], ["N", 0.6667, 0.6667, 0.2341], ["N", 0.8333, 1.0, 0.2341], ["N", 0.6667, 0.1667, 0.2341], ["N", 0.8333, 0.5, 0.2341], ["N", 0.0, 0.8333, 0.2341], ["N", 1.0, 0.3333, 0.2341], ["H", 0.3333, 1.0, 0.2557], ["H", 0.1667, 0.1667, 0.2557], ["H", 0.3333, 0.5, 0.2557], ["H", 0.5, 0.8333, 0.2557], ["H", 0.6667, 0.6667, 0.2557], ["H", 0.6667, 0.1667, 0.2557], ["H", 0.8333, 0.5, 0.2557], ["H", 0.0, 0.8333, 0.2557], ["H", 1.0, 0.3333, 0.2557], ["N", 0.6544, 0.8983, 0.6912], ["N", 0.7686, 0.1559, 0.9039], ["Pr", 0.1545, 0.6898, 0.8099], ["Pr", 0.9723, 0.3278, 0.7521], ["N", 0.2945, 0.9488, 0.8174], ["Pr", 0.9039, 0.7866, 0.8707], ["O", 0.6635, 0.3398, 0.9611], ["Ti", 0.7663, 0.5169, 0.8222], ["O", 0.7801, 0.7923, 0.911], ["O", 0.3213, 0.4501, 0.8505], ["Ti", 0.7763, 0.2957, 0.6974], ["Ti", 0.692, 0.0294, 0.7205], ["N", 0.6119, 0.1176, 0.6881], ["O", 0.3346, 0.708, 0.6313], ["O", 0.3328, 0.4248, 0.7662], ["N", 0.4917, 0.746, 0.8735], ["O", 0.8094, 0.6657, 0.6342], ["N", 0.821, 0.1595, 0.6387], ["N", 0.3658, 0.1724, 0.6395], ["Pr", 0.3152, 0.9553, 0.6632], ["O", 0.4483, 0.3068, 0.8253], ["N", 0.461, 0.5071, 0.9214], ["N", 0.7484, 0.3131, 0.7347], ["O", 0.5018, 0.3712, 0.7251], ["N", 0.9771, 0.03, 0.959], ["Pr", 0.4739, 0.7752, 0.7662], ["O", 0.5709, 0.0033, 0.9626], ["Pr", 0.1092, 0.187, 0.691], ["Pr", 0.1459, 0.2126, 0.8518], ["Ti", 0.3206, 0.621, 0.859], ["O", 0.0907, 0.9701, 0.8449], ["O", 0.8977, 0.5868, 0.9024], ["O", 0.2431, 0.0861, 0.6972], ["Pr", 0.1255, 0.6681, 0.9207], ["O", 0.7424, 0.4385, 0.6838], ["O", 0.1229, 0.8226, 0.6355], ["O", 0.1977, 0.6973, 0.6824], ["Pr", 0.9683, 0.6307, 0.6688], ["Pr", 0.5143, 0.1527, 0.8083], ["O", 0.5514, 0.0041, 0.8414], ["O", 0.6323, 0.8011, 0.8037], ["Ti", 0.217, 0.2204, 0.7695], ["Ti", 0.1609, 0.9938, 0.806], ["O", 0.9696, 0.4924, 0.6308], ["Pr", 0.6986, 0.5287, 0.9334], ["Pr", 0.5375, 0.138, 0.9306], ["O", 0.9783, 0.4018, 0.6832], ["N", 0.3749, 0.6917, 0.822], ["Pr", 0.173, 0.0849, 0.9261], ["Ti", 0.5706, 0.8512, 0.8401], ["Pr", 0.0897, 0.9169, 0.7368], ["Ti", 0.8421, 0.8464, 0.9474], ["Ti", 0.2034, 0.6985, 0.7239], ["Ti", 0.8437, 0.0897, 0.8764], ["Pr", 0.8382, 0.3797, 0.8788], ["Pr", 0.4521, 0.1299, 0.7309], ["Pr", 0.4927, 0.35, 0.6703], ["O", 0.0182, 0.8584, 0.7842], ["Ti", 0.6595, 0.0209, 0.6584], ["N", 0.1446, 0.3498, 0.6401], ["Pr", 0.3144, 0.5824, 0.6678], ["O", 0.745, 0.9175, 0.7434], ["O", 0.0142, 0.4444, 0.7964], ["N", 0.6735, 0.7952, 0.9621], ["Ti", 0.7024, 0.7804, 0.7139], ["O", 0.3463, 0.1338, 0.9596], ["O", 0.2782, 0.8887, 0.7196], ["O", 0.5169, 0.9925, 0.6345], ["N", 0.9328, 0.24, 0.8509], ["O", 0.8663, 0.7754, 0.7119], ["O", 0.6961, 0.5221, 0.7873], ["Pr", 0.8586, 0.9788, 0.7915], ["O", 0.0148, 0.6282, 0.7268], ["O", 0.1906, 0.6842, 0.8665], ["O", 0.8794, 0.7053, 0.9625], ["O", 0.1069, 0.8735, 0.903], ["O", 0.6721, 0.5729, 0.8464], ["O", 0.2421, 0.7179, 0.7637], ["O", 0.3193, 0.3927, 0.6936], ["O", 0.1941, 0.3306, 0.9604], ["O", 0.5047, 0.5237, 0.6331], ["O", 0.3121, 0.1694, 0.885], ["O", 0.3336, 0.6552, 0.957], ["Ti", 0.2968, 0.4867, 0.9359], ["O", 0.6687, 0.8431, 0.6335], ["Pr", 0.9684, 0.262, 0.9376], ["Pr", 0.4822, 0.5221, 0.8087], ["N", 0.0836, 0.1556, 0.741], ["O", 0.6315, 0.342, 0.9002], ["O", 0.0028, 0.1133, 0.8954], ["O", 0.7709, 0.9288, 0.8524], ["N", 0.1159, 0.1523, 0.8029], ["Pr", 0.5419, 0.814, 0.924], ["Pr", 0.7451, 0.5261, 0.7384], ["Pr", 0.4818, 0.4013, 0.8766], ["O", 0.8682, 0.1731, 0.7108], ["O", 0.9971, 0.4786, 0.958], ["O", 0.3855, 0.9046, 0.9124], ["N", 0.8245, 0.1691, 0.7868], ["N", 0.2942, 0.1021, 0.7691], ["N", 0.1551, 0.4582, 0.9108], ["Pr", 0.2974, 0.9431, 0.869], ["O", 0.3155, 0.6035, 0.7223], ["Ti", 0.9771, 0.3426, 0.647], ["O", 0.6171, 0.6333, 0.682], ["Ti", 0.6609, 0.6826, 0.6462], ["Ti", 0.4109, 0.4821, 0.7299], ["Ti", 0.8803, 0.2929, 0.8163], ["N", 0.5768, 0.6391, 0.7395], ["N", 0.7431, 0.3398, 0.8299], ["O", 0.5473, 0.995, 0.7475], ["O", 0.9394, 0.6417, 0.8341]]}, "structure_after_r2scan": {"lattice_angstrom": [[9.567, 5.524, 0.0], [-9.567, 5.524, 0.0], [0.0, 0.0, 47.119]], "sites_fractional": [["Ga", 0.9981, 0.5025, 0.593], ["Ga", 0.1618, 0.8314, 0.5984], ["Ga", 0.0013, 0.0028, 0.5894], ["Ga", 0.1658, 0.3383, 0.6009], ["Ga", 0.3321, 0.6715, 0.5951], ["Ga", 0.3391, 0.1665, 0.6013], ["Ga", 0.4944, 0.5005, 0.594], ["Ga", 0.6634, 0.8372, 0.5941], ["Ga", 0.4959, 0.9962, 0.5965], ["Ga", 0.6599, 0.3309, 0.5905], ["Ga", 0.8301, 0.6678, 0.5955], ["Ga", 0.8298, 0.1665, 0.5984], ["N", 0.1624, 0.6693, 0.5812], ["N", 0.3296, 0.9968, 0.5832], ["N", 0.1706, 0.1714, 0.5845], ["N", 0.3277, 0.4994, 0.5823], ["N", 0.5011, 0.837, 0.5803], ["N", 0.4963, 0.335, 0.5814], ["N", 0.6647, 0.6689, 0.5816], ["N", 0.8335, 0.0038, 0.5819], ["N", 0.664, 0.1655, 0.5824], ["N", 0.8275, 0.5009, 0.5814], ["N", 0.9964, 0.8327, 0.5818], ["N", 0.9969, 0.3315, 0.5827], ["Ga", 0.167, 0.6681, 0.5405], ["Ga", 0.3326, 0.9994, 0.5419], ["Ga", 0.1703, 0.1705, 0.5415], ["Ga", 0.3314, 0.4996, 0.541], ["Ga", 0.4996, 0.8338, 0.54], ["Ga", 0.4981, 0.3331, 0.5401], ["Ga", 0.6663, 0.6669, 0.5404], ["Ga", 0.8322, 0.0008, 0.54], ["Ga", 0.6662, 0.1649, 0.5405], ["Ga", 0.8332, 0.5008, 0.5397], ["Ga", 0.0005, 0.832, 0.5401], ["Ga", 0.0002, 0.3322, 0.5414], ["N", 0.0, 0.5, 0.5268], ["N", 0.1667, 0.8333, 0.5268], ["N", 0.0, 0.0, 0.5268], ["N", 0.1667, 0.3333, 0.5268], ["N", 0.3333, 0.6667, 0.5268], ["N", 0.3333, 0.1667, 0.5268], ["N", 0.5, 0.5, 0.5268], ["N", 0.6667, 0.8333, 0.5268], ["N", 0.5, 0.0, 0.5268], ["N", 0.6667, 0.3333, 0.5268], ["N", 0.8333, 0.6667, 0.5268], ["N", 0.8333, 0.1667, 0.5268], ["Ga", 0.0, 0.5, 0.4852], ["Ga", 0.1667, 0.8333, 0.4852], ["Ga", 0.0, 0.0, 0.4852], ["Ga", 0.1667, 0.3333, 0.4852], ["Ga", 0.3333, 0.6667, 0.4852], ["Ga", 0.3333, 0.1667, 0.4852], ["Ga", 0.5, 0.5, 0.4852], ["Ga", 0.6667, 0.8333, 0.4852], ["Ga", 0.5, 0.0, 0.4852], ["Ga", 0.6667, 0.3333, 0.4852], ["Ga", 0.8333, 0.6667, 0.4852], ["Ga", 0.8333, 0.1667, 0.4852], ["N", 0.1667, 0.6667, 0.4716], ["N", 0.3333, 1.0, 0.4716], ["N", 0.1667, 0.1667, 0.4716], ["N", 0.3333, 0.5, 0.4716], ["N", 0.5, 0.8333, 0.4716], ["N", 0.5, 0.3333, 0.4716], ["N", 0.6667, 0.6667, 0.4716], ["N", 0.8333, 1.0, 0.4716], ["N", 0.6667, 0.1667, 0.4716], ["N", 0.8333, 0.5, 0.4716], ["N", 0.0, 0.8333, 0.4716], ["N", 1.0, 0.3333, 0.4716], ["Ga", 0.1667, 0.6667, 0.4301], ["Ga", 0.3333, 1.0, 0.4301], ["Ga", 0.1667, 0.1667, 0.4301], ["Ga", 0.3333, 0.5, 0.4301], ["Ga", 0.5, 0.8333, 0.4301], ["Ga", 0.5, 0.3333, 0.4301], ["Ga", 0.6667, 0.6667, 0.4301], ["Ga", 0.8333, 1.0, 0.4301], ["Ga", 0.6667, 0.1667, 0.4301], ["Ga", 0.8333, 0.5, 0.4301], ["Ga", 0.0, 0.8333, 0.4301], ["Ga", 1.0, 0.3333, 0.4301], ["N", 0.0, 0.5, 0.4165], ["N", 0.1667, 0.8333, 0.4165], ["N", 0.0, 0.0, 0.4165], ["N", 0.1667, 0.3333, 0.4165], ["N", 0.3333, 0.6667, 0.4165], ["N", 0.3333, 0.1667, 0.4165], ["N", 0.5, 0.5, 0.4165], ["N", 0.6667, 0.8333, 0.4165], ["N", 0.5, 0.0, 0.4165], ["N", 0.6667, 0.3333, 0.4165], ["N", 0.8333, 0.6667, 0.4165], ["N", 0.8333, 0.1667, 0.4165], ["Ga", 0.0, 0.5, 0.375], ["Ga", 0.1667, 0.8333, 0.375], ["Ga", 0.0, 0.0, 0.375], ["Ga", 0.1667, 0.3333, 0.375], ["Ga", 0.3333, 0.6667, 0.375], ["Ga", 0.3333, 0.1667, 0.375], ["Ga", 0.5, 0.5, 0.375], ["Ga", 0.6667, 0.8333, 0.375], ["Ga", 0.5, 0.0, 0.375], ["Ga", 0.6667, 0.3333, 0.375], ["Ga", 0.8333, 0.6667, 0.375], ["Ga", 0.8333, 0.1667, 0.375], ["N", 0.1667, 0.6667, 0.3614], ["N", 0.3333, 1.0, 0.3614], ["N", 0.1667, 0.1667, 0.3614], ["N", 0.3333, 0.5, 0.3614], ["N", 0.5, 0.8333, 0.3614], ["N", 0.5, 0.3333, 0.3614], ["N", 0.6667, 0.6667, 0.3614], ["N", 0.8333, 1.0, 0.3614], ["N", 0.6667, 0.1667, 0.3614], ["N", 0.8333, 0.5, 0.3614], ["N", 0.0, 0.8333, 0.3614], ["N", 1.0, 0.3333, 0.3614], ["H", 0.3333, 1.0, 0.3397], ["H", 0.1667, 0.1667, 0.3397], ["H", 0.3333, 0.5, 0.3397], ["H", 0.5, 0.8333, 0.3397], ["H", 0.6667, 0.6667, 0.3397], ["H", 0.6667, 0.1667, 0.3397], ["H", 0.8333, 0.5, 0.3397], ["H", 0.0, 0.8333, 0.3397], ["H", 1.0, 0.3333, 0.3397], ["Ga", 0.9983, 0.4954, 0.9951], ["Ga", 0.1704, 0.8356, 0.0065], ["Ga", 0.0021, 0.0098, 0.9971], ["Ga", 0.1745, 0.3298, 0.999], ["Ga", 0.3387, 0.6684, 0.9958], ["Ga", 0.3366, 0.1615, 0.9967], ["Ga", 0.5038, 0.5009, 0.0044], ["Ga", 0.6665, 0.8312, 0.9993], ["Ga", 0.5113, 0.9981, 0.9985], ["Ga", 0.67, 0.3361, 0.999], ["Ga", 0.8421, 0.6711, 0.0007], ["Ga", 0.8305, 0.1617, 0.0064], ["N", 0.1679, 0.6638, 0.0111], ["N", 0.3427, 0.9991, 0.0133], ["N", 0.1733, 0.1653, 0.0131], ["N", 0.3358, 0.5024, 0.0128], ["N", 0.4989, 0.8277, 0.0136], ["N", 0.4987, 0.3305, 0.013], ["N", 0.6717, 0.6641, 0.0147], ["N", 0.8322, 0.997, 0.015], ["N", 0.6687, 0.1708, 0.0147], ["N", 0.8393, 0.5017, 0.013], ["N", 0.006, 0.842, 0.014], ["N", 0.0042, 0.3309, 0.0121], ["Ga", 0.1669, 0.6642, 0.0542], ["Ga", 0.3365, 0.002, 0.055], ["Ga", 0.1675, 0.1658, 0.0541], ["Ga", 0.3331, 0.5009, 0.0548], ["Ga", 0.4994, 0.8323, 0.0544], ["Ga", 0.4993, 0.3318, 0.0548], ["Ga", 0.6679, 0.667, 0.0556], ["Ga", 0.8332, 0.9981, 0.0558], ["Ga", 0.6655, 0.1672, 0.0557], ["Ga", 0.8343, 0.5, 0.0542], ["Ga", 0.9995, 0.8351, 0.0554], ["Ga", 0.0018, 0.3345, 0.0546], ["N", 0.0, 0.5, 0.0687], ["N", 0.1667, 0.8333, 0.0687], ["N", 0.0, 0.0, 0.0687], ["N", 0.1667, 0.3333, 0.0687], ["N", 0.3333, 0.6667, 0.0687], ["N", 0.3333, 0.1667, 0.0687], ["N", 0.5, 0.5, 0.0687], ["N", 0.6667, 0.8333, 0.0687], ["N", 0.5, 0.0, 0.0687], ["N", 0.6667, 0.3333, 0.0687], ["N", 0.8333, 0.6667, 0.0687], ["N", 0.8333, 0.1667, 0.0687], ["Ga", 0.0, 0.5, 0.1102], ["Ga", 0.1667, 0.8333, 0.1102], ["Ga", 0.0, 0.0, 0.1102], ["Ga", 0.1667, 0.3333, 0.1102], ["Ga", 0.3333, 0.6667, 0.1102], ["Ga", 0.3333, 0.1667, 0.1102], ["Ga", 0.5, 0.5, 0.1102], ["Ga", 0.6667, 0.8333, 0.1102], ["Ga", 0.5, 0.0, 0.1102], ["Ga", 0.6667, 0.3333, 0.1102], ["Ga", 0.8333, 0.6667, 0.1102], ["Ga", 0.8333, 0.1667, 0.1102], ["N", 0.1667, 0.6667, 0.1238], ["N", 0.3333, 1.0, 0.1238], ["N", 0.1667, 0.1667, 0.1238], ["N", 0.3333, 0.5, 0.1238], ["N", 0.5, 0.8333, 0.1238], ["N", 0.5, 0.3333, 0.1238], ["N", 0.6667, 0.6667, 0.1238], ["N", 0.8333, 1.0, 0.1238], ["N", 0.6667, 0.1667, 0.1238], ["N", 0.8333, 0.5, 0.1238], ["N", 0.0, 0.8333, 0.1238], ["N", 1.0, 0.3333, 0.1238], ["Ga", 0.1667, 0.6667, 0.1654], ["Ga", 0.3333, 1.0, 0.1654], ["Ga", 0.1667, 0.1667, 0.1654], ["Ga", 0.3333, 0.5, 0.1654], ["Ga", 0.5, 0.8333, 0.1654], ["Ga", 0.5, 0.3333, 0.1654], ["Ga", 0.6667, 0.6667, 0.1654], ["Ga", 0.8333, 1.0, 0.1654], ["Ga", 0.6667, 0.1667, 0.1654], ["Ga", 0.8333, 0.5, 0.1654], ["Ga", 0.0, 0.8333, 0.1654], ["Ga", 1.0, 0.3333, 0.1654], ["N", 0.0, 0.5, 0.1789], ["N", 0.1667, 0.8333, 0.1789], ["N", 0.0, 0.0, 0.1789], ["N", 0.1667, 0.3333, 0.1789], ["N", 0.3333, 0.6667, 0.1789], ["N", 0.3333, 0.1667, 0.1789], ["N", 0.5, 0.5, 0.1789], ["N", 0.6667, 0.8333, 0.1789], ["N", 0.5, 0.0, 0.1789], ["N", 0.6667, 0.3333, 0.1789], ["N", 0.8333, 0.6667, 0.1789], ["N", 0.8333, 0.1667, 0.1789], ["Ga", 0.0, 0.5, 0.2205], ["Ga", 0.1667, 0.8333, 0.2205], ["Ga", 0.0, 0.0, 0.2205], ["Ga", 0.1667, 0.3333, 0.2205], ["Ga", 0.3333, 0.6667, 0.2205], ["Ga", 0.3333, 0.1667, 0.2205], ["Ga", 0.5, 0.5, 0.2205], ["Ga", 0.6667, 0.8333, 0.2205], ["Ga", 0.5, 0.0, 0.2205], ["Ga", 0.6667, 0.3333, 0.2205], ["Ga", 0.8333, 0.6667, 0.2205], ["Ga", 0.8333, 0.1667, 0.2205], ["N", 0.1667, 0.6667, 0.2341], ["N", 0.3333, 1.0, 0.2341], ["N", 0.1667, 0.1667, 0.2341], ["N", 0.3333, 0.5, 0.2341], ["N", 0.5, 0.8333, 0.2341], ["N", 0.5, 0.3333, 0.2341], ["N", 0.6667, 0.6667, 0.2341], ["N", 0.8333, 1.0, 0.2341], ["N", 0.6667, 0.1667, 0.2341], ["N", 0.8333, 0.5, 0.2341], ["N", 0.0, 0.8333, 0.2341], ["N", 1.0, 0.3333, 0.2341], ["H", 0.3333, 1.0, 0.2557], ["H", 0.1667, 0.1667, 0.2557], ["H", 0.3333, 0.5, 0.2557], ["H", 0.5, 0.8333, 0.2557], ["H", 0.6667, 0.6667, 0.2557], ["H", 0.6667, 0.1667, 0.2557], ["H", 0.8333, 0.5, 0.2557], ["H", 0.0, 0.8333, 0.2557], ["H", 1.0, 0.3333, 0.2557], ["N", 0.6454, 0.9008, 0.6916], ["N", 0.7624, 0.1409, 0.9043], ["Pr", 0.1567, 0.6822, 0.8098], ["Pr", 0.9669, 0.3135, 0.7529], ["N", 0.292, 0.94, 0.8164], ["Pr", 0.9037, 0.7783, 0.8694], ["O", 0.6575, 0.3395, 0.9612], ["Ti", 0.7673, 0.5129, 0.8216], ["O", 0.7815, 0.7886, 0.9107], ["O", 0.3242, 0.4441, 0.8504], ["Ti", 0.7777, 0.303, 0.6984], ["Ti", 0.6879, 0.033, 0.7213], ["N", 0.6099, 0.1256, 0.6882], ["O", 0.3431, 0.7073, 0.6316], ["O", 0.338, 0.4233, 0.7674], ["N", 0.4917, 0.7408, 0.8733], ["O", 0.8136, 0.6668, 0.6351], ["N", 0.824, 0.1648, 0.6391], ["N", 0.388, 0.1785, 0.6385], ["Pr", 0.3222, 0.9591, 0.6646], ["O", 0.4469, 0.2969, 0.8263], ["N", 0.4728, 0.5053, 0.9228], ["N", 0.7522, 0.3179, 0.7356], ["O", 0.5066, 0.3768, 0.7254], ["N", 0.9784, 0.0308, 0.9584], ["Pr", 0.4754, 0.7777, 0.7661], ["O", 0.5793, 0.0093, 0.9632], ["Pr", 0.1146, 0.1916, 0.6923], ["Pr", 0.1468, 0.2075, 0.8514], ["Ti", 0.3221, 0.6147, 0.8585], ["O", 0.0905, 0.9648, 0.8449], ["O", 0.9004, 0.5798, 0.9007], ["O", 0.26, 0.0992, 0.6965], ["Pr", 0.1316, 0.6632, 0.9172], ["O", 0.7438, 0.4467, 0.6848], ["O", 0.1277, 0.8299, 0.6364], ["O", 0.2038, 0.7, 0.6823], ["Pr", 0.9723, 0.6335, 0.6699], ["Pr", 0.5161, 0.1465, 0.8078], ["O", 0.5506, 0.9963, 0.8408], ["O", 0.6324, 0.7937, 0.8034], ["Ti", 0.2163, 0.2189, 0.7704], ["Ti", 0.1598, 0.9877, 0.8056], ["O", 0.969, 0.4925, 0.6313], ["Pr", 0.7069, 0.5263, 0.9314], ["Pr", 0.5362, 0.1351, 0.9299], ["O", 0.9796, 0.4094, 0.6841], ["N", 0.3773, 0.6846, 0.8216], ["Pr", 0.1698, 0.0701, 0.9243], ["Ti", 0.5722, 0.8448, 0.8396], ["Pr", 0.091, 0.9163, 0.7365], ["Ti", 0.8398, 0.8447, 0.9467], ["Ti", 0.206, 0.7048, 0.7238], ["Ti", 0.8437, 0.0815, 0.8763], ["Pr", 0.8279, 0.3656, 0.878], ["Pr", 0.4525, 0.1363, 0.7315], ["Pr", 0.494, 0.3539, 0.6718], ["O", 0.0141, 0.8583, 0.7829], ["Ti", 0.6597, 0.0293, 0.66], ["N", 0.1482, 0.3548, 0.6409], ["Pr", 0.3202, 0.584, 0.6696], ["O", 0.7431, 0.9215, 0.7432], ["O", 0.0206, 0.4383, 0.7966], ["N", 0.6727, 0.7971, 0.9618], ["Ti", 0.7009, 0.786, 0.7139], ["O", 0.3383, 0.1196, 0.9595], ["O", 0.2832, 0.896, 0.7189], ["O", 0.5177, 0.9901, 0.6352], ["N", 0.9331, 0.2343, 0.8517], ["O", 0.8652, 0.783, 0.7104], ["O", 0.6942, 0.5177, 0.7871], ["Pr", 0.859, 0.9726, 0.791], ["O", 0.0172, 0.6507, 0.7247], ["O", 0.1923, 0.681, 0.866], ["O", 0.8769, 0.7051, 0.9626], ["O", 0.1034, 0.8636, 0.9023], ["O", 0.6743, 0.5656, 0.8472], ["O", 0.2388, 0.7185, 0.7632], ["O", 0.3206, 0.3949, 0.6947], ["O", 0.2004, 0.3309, 0.9605], ["O", 0.5087, 0.5205, 0.6334], ["O", 0.3145, 0.1618, 0.8851], ["O", 0.3385, 0.6573, 0.9563], ["Ti", 0.3064, 0.4862, 0.9361], ["O", 0.6749, 0.8418, 0.6334], ["Pr", 0.9795, 0.2585, 0.9347], ["Pr", 0.484, 0.5205, 0.8091], ["N", 0.081, 0.1544, 0.7415], ["O", 0.6281, 0.3338, 0.9], ["O", 0.0054, 0.1101, 0.8956], ["O", 0.7735, 0.9201, 0.8523], ["N", 0.1125, 0.1472, 0.8032], ["Pr", 0.5426, 0.8164, 0.9228], ["Pr", 0.748, 0.5347, 0.738], ["Pr", 0.4807, 0.3937, 0.876], ["O", 0.8641, 0.1735, 0.7094], ["O", 0.9971, 0.4717, 0.9573], ["O", 0.3832, 0.9025, 0.9128], ["N", 0.82, 0.1614, 0.7873], ["N", 0.2924, 0.0999, 0.7693], ["N", 0.1695, 0.4568, 0.9097], ["Pr", 0.2956, 0.9395, 0.8675], ["O", 0.3212, 0.6091, 0.723], ["Ti", 0.9795, 0.3457, 0.6484], ["O", 0.6037, 0.6353, 0.6823], ["Ti", 0.6624, 0.682, 0.6469], ["Ti", 0.415, 0.4861, 0.7311], ["Ti", 0.884, 0.2882, 0.8163], ["N", 0.5805, 0.6446, 0.7402], ["N", 0.7464, 0.3356, 0.8297], ["O", 0.5473, 0.0008, 0.7488], ["O", 0.9417, 0.6443, 0.8317]]}, "definitions": "The barrier for holes is the channel's valence edge less the insulator's, and that for electrons is the insulator's conduction edge less the channel's. By our own rule, the glass's valence edge passes over one filled level for every 20 anions, which in oxides usually puts it 0.2 to 0.7 eV under the highest, and with nitrogen can put it further. Its conduction edge passes over up to as many empty levels that are spread over fewer than ten atoms.", "run_times": ["r²SCAN and HSE06 on the channel's crystal in our DFT code (4 atoms): 11 s on 16 vCPUs (Intel Xeon).", "melt, quench and vibrations of the glass with PET-MAD, 6 runs (99 atoms): 926 to 1,402 s each on 4 vCPUs (AMD EPYC, Intel Xeon).", "r²SCAN relaxation of the glass in our DFT code, 6 runs (99 atoms): 269 to 1,143 s each on 16 vCPUs (Intel Xeon).", "levels of the glass in our DFT code, once with HSE06 and twice with dielectric-dependent PBE0, 6 runs (99 atoms): 393 to 760 s each on 16 vCPUs (Intel Xeon).", "melt and quench of the insulator on the channel with PET-MAD, 10 runs (280 atoms): 1,104 to 1,609 s each on 16 vCPUs (AMD EPYC).", "r²SCAN relaxation of the stack in our DFT code, 10 runs (370 atoms): 671 to 1,800 s each on 16 vCPUs (Intel Xeon)."]}